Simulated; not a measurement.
{"material": "amorphous Ge₂₆As₁₉Sn₅Te₅₀", "family": "selector and phase-change alloys", "design": {"base": "Te", "second": "Ge", "second_percent": 26, "third": "Sn", "third_percent": 5, "fourth": "As", "fourth_percent": 19}, "nominal_atomic_percent": {"As": 19.0, "Ge": 26.0, "Sn": 5.0, "Te": 50.0}, "method": "One cell of this glass, which learned potentials quenched from the melt and DFT then relaxed. One cell's values scatter about the glass's. The melts were cooled under a load, which was chosen to bring six trial glasses near their measured densities. So fast a quench leaves more disorder than a real glass has, and the composition may really crystallise or unmix. VASP then calculated the cells in r²SCAN+rVV10 at one k-point, without spin. A cell counts as relaxed if no force is over 0.15 eV/Å. A learned potential proposes how the ions follow a strain or a field, and directions in which it slides are pinned. That can leave one cell's modulus a fifth too high. The moduli are Voigt's averages, an upper bound. Neighbours are counted within 0.4 Å of the sum of their covalent radii but not across four-membered rings, and their means are over the atoms. The mean bond length averages each kind of bond's median. The formation energy is from the elements' crystals and molecules, whose runs had their own cutoff and k-meshes, with no correction. The electrons' responses are plain r²SCAN's. The spectrum is of independent electrons on a finer mesh, with the empty bands raised by HSE06's shift. Tauc's line is fitted where α is 100,000 to 400,000 per cm. The index is at 1550 nm, from that spectrum alone. The index leaves out the defects' absorption, below the Tauc gap or under 0.25 eV in r²SCAN. A nearly gapless cell's index can be a fifth from the others'.", "check_against_measurements": {"summary": "Against measurements on chalcogenide films and glasses, this method's mean error, and its root-mean-square error in a change, were: density 3% low and 4% (32 cases, and 1 with no value); Young's modulus 14% low and 20% (32 cases); index 7% high and 11% (18 cases); dielectric constant κ 4% high and 24% (8 cases, and 2 with no value); Tauc gap 22% low and 29% (27 cases). Over amorphous materials of all sorts, they were 1% high and 2% for 50 bond lengths, and 1% high and 13% for 53 coordination numbers. Between like materials the Tauc gap did no better than predicting no change. There were too few cases to judge dielectric constant κ. No formation energy or thermal conductivity was compared.", "properties": {"density": {"bar": "met", "least_change_taken_as_resolved": "10%"}, "Young's modulus": {"bar": "missed, with an error in a change of 20%, against a bar of 13% and 44% for predicting no change", "least_change_taken_as_resolved": "22%"}, "refractive index": {"bar": "missed, with an error in a change of 11%, against a bar of 3.5% and 22% for predicting no change", "least_change_taken_as_resolved": "13%"}, "mean bond length": {"bar": "missed, with an error in a change of 2.7% among films, against a bar of 2% and 22% for predicting no change", "least_change_taken_as_resolved": "4%"}, "mean coordination number": {"bar": "missed, with an error in a change of 13% (15% among films), against a bar of 10% and 69% for predicting no change", "least_change_taken_as_resolved": "17%"}}, "failed": {"Tauc gap, between like materials": "an error in a change of 29%, against a bar of 9% and 24% for predicting no change"}}, "atoms_in_the_cell": {"As": 18, "Ge": 25, "Sn": 5, "Te": 48}, "density_g_per_cm3": 5.236, "youngs_modulus_gpa": 24.676, "mean_coordination": 2.812, "mean_bond_length_angstrom": 2.636, "formation_energy_ev_per_atom": 0.047, "bulk_modulus_gpa": 16.64, "shear_modulus_gpa": 9.848, "failures": [], "structure_from_the_learned_potential": {"cubic_cell_side_angstrom": 14.569, "positions_angstrom": {"As": [[3.666, 11.484, 9.991], [7.502, 5.098, 12.317], [9.527, 9.99, 1.729], [3.95, 5.29, 7.765], [8.097, 4.571, 3.714], [7.362, 4.266, 6.059], [11.752, 0.29, 13.825], [5.794, 11.968, 0.944], [11.888, 11.204, 8.549], [2.52, 10.584, 13.579], [11.836, 11.207, 6.102], [3.843, 5.193, 3.809], [11.269, 11.734, 2.17], [4.324, 3.158, 10.693], [1.928, 12.004, 11.665], [13.272, 9.263, 6.186], [11.143, 0.284, 11.411], [7.599, 6.959, 3.23]], "Ge": [[11.599, 3.968, 1.743], [4.221, 0.14, 13.313], [10.018, 14.421, 6.686], [13.136, 4.013, 5.475], [4.971, 10.894, 13.43], [4.174, 10.621, 4.667], [12.756, 10.279, 0.865], [3.585, 2.823, 4.459], [5.779, 3.828, 8.722], [9.883, 5.118, 9.155], [5.099, 4.429, 12.638], [9.512, 10.728, 11.058], [2.49, 8.233, 12.925], [9.578, 1.456, 14.19], [1.731, 3.369, 12.866], [5.274, 5.496, 5.766], [4.75, 13.324, 6.764], [0.392, 10.835, 10.158], [6.056, 8.885, 12.287], [7.03, 1.889, 5.581], [14.241, 3.052, 3.489], [10.379, 12.995, 0.229], [13.073, 5.4, 0.278], [12.492, 2.362, 7.228], [13.411, 9.622, 11.612]], "Sn": [[3.371, 4.301, 0.255], [13.302, 7.583, 3.921], [12.274, 2.703, 10.965], [13.119, 7.468, 8.288], [0.963, 10.875, 6.336]], "Te": [[10.082, 2.571, 8.389], [1.646, 1.418, 3.472], [11.255, 5.287, 11.358], [11.12, 5.051, 4.159], [0.408, 9.689, 2.163], [7.225, 9.845, 10.166], [4.259, 7.318, 11.207], [2.467, 8.727, 4.946], [8.754, 11.465, 13.424], [5.212, 9.869, 2.382], [12.658, 0.048, 6.055], [0.038, 7.461, 12.417], [0.265, 12.129, 3.403], [12.416, 1.567, 2.414], [9.347, 1.371, 4.552], [14.313, 2.68, 9.036], [3.629, 13.49, 0.973], [9.321, 10.312, 6.054], [9.34, 3.909, 0.431], [5.5, 12.912, 11.787], [1.869, 0.794, 12.395], [13.921, 12.828, 8.793], [5.922, 2.032, 13.868], [3.119, 13.023, 4.633], [10.122, 8.635, 3.951], [3.008, 7.168, 0.626], [5.886, 5.001, 2.193], [13.16, 11.618, 13.253], [8.897, 12.957, 4.737], [11.144, 8.206, 0.574], [7.673, 7.354, 13.665], [0.468, 5.146, 2.097], [13.767, 3.095, 13.519], [8.446, 14.422, 1.29], [6.43, 7.758, 5.418], [3.046, 2.92, 7.027], [5.505, 1.317, 3.594], [5.648, 10.875, 6.825], [11.077, 8.628, 10.975], [7.378, 5.901, 9.794], [6.549, 0.461, 7.704], [9.705, 12.564, 9.112], [1.937, 9.336, 8.78], [0.144, 5.955, 6.166], [2.121, 4.593, 10.563], [8.658, 1.194, 11.777], [10.487, 6.73, 7.265], [2.997, 13.634, 8.718]]}}, "structure_relaxed_by_dft": {"cubic_cell_side_angstrom": 14.635, "positions_angstrom": {"As": [[3.763, 11.742, 10.065], [7.503, 5.272, 12.404], [9.488, 10.426, 1.965], [4.123, 5.342, 7.813], [8.32, 4.301, 3.836], [7.502, 4.072, 6.158], [11.676, 0.526, 13.934], [5.762, 12.205, 0.995], [11.982, 11.138, 8.601], [2.613, 10.807, 13.689], [11.919, 11.035, 6.16], [4.013, 5.099, 3.855], [11.267, 12.162, 2.199], [4.279, 3.478, 10.86], [1.932, 12.097, 11.686], [13.406, 9.127, 6.375], [11.146, 0.458, 11.504], [7.724, 6.589, 3.089]], "Ge": [[11.666, 4.09, 1.814], [4.204, 0.236, 13.176], [10.021, 14.214, 6.672], [13.134, 3.975, 5.575], [5.075, 11.085, 13.482], [3.916, 10.447, 4.484], [12.672, 10.712, 0.771], [3.549, 2.776, 4.623], [5.841, 3.788, 8.85], [10.046, 4.968, 9.2], [5.033, 5.122, 12.519], [9.562, 10.851, 11.176], [2.507, 8.41, 13.168], [9.501, 1.725, 14.188], [1.828, 3.505, 12.765], [5.471, 5.398, 5.786], [4.722, 13.334, 6.532], [0.491, 10.728, 10.21], [6.128, 9.048, 12.368], [7.028, 1.669, 5.711], [14.252, 3.056, 3.58], [10.26, 13.334, 0.252], [13.213, 5.466, 0.338], [12.451, 2.265, 7.282], [13.477, 9.795, 11.754]], "Sn": [[3.592, 4.355, 0.112], [13.981, 7.622, 4.101], [12.559, 2.7, 11.196], [13.272, 7.329, 8.496], [1.162, 10.523, 6.64]], "Te": [[10.034, 2.433, 8.392], [1.551, 1.369, 3.751], [11.383, 5.21, 11.401], [11.179, 5.182, 4.242], [0.25, 9.894, 1.925], [7.314, 9.905, 10.206], [4.226, 7.462, 11.308], [2.36, 8.341, 4.904], [8.658, 11.884, 13.409], [5.02, 9.943, 2.112], [12.683, 14.571, 6.111], [14.625, 7.756, 12.909], [0.141, 12.076, 3.658], [12.411, 1.648, 2.422], [9.242, 0.997, 4.494], [14.345, 2.616, 9.037], [3.568, 13.712, 0.81], [9.454, 10.016, 6.136], [9.405, 4.189, 0.451], [5.534, 13.038, 11.662], [1.899, 0.917, 12.152], [14.116, 12.662, 8.71], [5.896, 2.17, 13.505], [2.801, 12.845, 4.28], [10.383, 8.75, 3.75], [2.989, 7.164, 0.726], [5.995, 4.637, 2.215], [13.203, 11.966, 13.182], [8.878, 12.656, 4.817], [10.997, 8.693, 0.542], [7.765, 7.549, 13.727], [0.591, 5.017, 2.083], [13.968, 3.114, 13.691], [8.186, 0.1, 1.113], [6.553, 7.673, 5.146], [3.177, 2.938, 7.22], [5.377, 1.119, 3.788], [5.347, 10.742, 6.691], [11.152, 8.74, 11.237], [7.604, 5.855, 9.826], [6.719, 0.118, 7.769], [9.882, 12.614, 9.187], [1.776, 8.867, 8.989], [0.226, 5.718, 6.457], [1.976, 4.895, 10.506], [8.659, 1.471, 11.734], [10.618, 6.688, 7.396], [2.956, 13.673, 8.566]]}}, "run_times": ["melt and quench on a learned NEP in LAMMPS, and an anneal on PET-MAD-S 1.6, 6 runs (96 to 104 atoms): 677 to 746 s each on 4 vCPUs (Intel Xeon).", "r²SCAN+rVV10 relaxation in VASP, 6 runs (96 to 104 atoms): 794 to 2,259 s each on 16 vCPUs (AMD EPYC, Intel Xeon).", "r²SCAN response to a field in VASP, 2 runs (96 atoms): 1,524 to 1,848 s each on 16 vCPUs (Intel Xeon).", "r²SCAN+rVV10 force constants in VASP, 2 runs (96 atoms): 527 to 1,161 s each on 16 vCPUs (AMD EPYC, Intel Xeon).", "r²SCAN+rVV10 elastic constants in VASP, 6 runs (96 to 104 atoms): 891 to 2,037 s each on 16 vCPUs (AMD EPYC, Intel Xeon).", "HSE06 levels in VASP, 4 runs (96 to 104 atoms): 186 to 212 s each on 16 vCPUs (AMD EPYC, Intel Xeon).", "r²SCAN optical spectrum in VASP, 4 runs (96 to 104 atoms): 318 to 887 s each on 16 vCPUs (AMD EPYC, Intel Xeon).", "r²SCAN response to a field in VASP, with no result, 2 runs: 114 to 115 s each on 16 vCPUs (AMD EPYC)."]}